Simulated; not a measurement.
{"formula": "Mg2Co3O8", "space_group": "P-1", "property": "Bader charges", "method": {"name": "r²SCAN+U (U = 2.3 eV on Co), with Bader's analysis of the density", "program": "our DFT code", "known_error": "In our tests on over 100 crystals, our DFT code's and VASP's mean charges of an element differed by 0.01 e in the median, and by about 0.3 e at most, in perchlorates, where our DFT code's match a calculation with all the electrons."}, "notes": ["Sites are numbered by element in the order of the structure's list, and are given only where an element's atoms differ by 0.05 e or more.", "A Bader charge is not an oxidation state: in a salt it's usually smaller, and in an alloy it also counts how the atoms share the space.", "Our own script averages the atoms' charges, and gives any maximum of the density on a bond between two like atoms of a non-metal or metalloid to those atoms.", "The remaining notes are on the crystal's structure and ground state.", "In our tests on oxides, the gap in r²SCAN with a U missed measured ones by 0.5 eV on average, and was about as often too wide as too narrow.", "r²SCAN+U can choose the wrong magnetic order, or give one to a crystal that really has none.", "With a U, an order of the d orbitals can distort a crystal far more than it really does."], "structure": {"cell": {"a": 4.752, "b": 5.6, "c": 5.744, "alpha": 61.2, "beta": 72.34, "gamma": 89.64}, "sites": [["Mg", "2i", 0.1602, 0.7207, 0.5518], ["Co", "1a", 0, 0, 0], ["Co", "2i", 0.4954, 0.2587, 0.9977], ["O", "2i", 0.0975, 0.6644, 0.2201], ["O", "2i", 0.1007, 0.1161, 0.2225], ["O", "2i", 0.4147, 0.1, 0.79], ["O", "2i", 0.4356, 0.5967, 0.7877]], "relaxed_in": "r²SCAN+U (U = 2.3 eV on Co)", "starting_structure": "a calculated one from the Materials Project"}, "values": {"mean_charges_e": {"Mg": 1.77, "Co": 1.68, "O": -1.07}, "charges_of_unlike_sites_e": {"O1": -1.14, "O2": -1.12, "O3": -1.04, "O4": -0.99}, "mean_basin_volumes_Å3": {"Mg": 5.0, "Co": 6.5, "O": 12.0}}, "ground_state": {"method": "r²SCAN+U", "program": "our DFT code", "energy_above_hull_meV_per_atom": 90, "magnetic_order": "antiferromagnetic"}, "notes_on_the_results": {"notes": ["The remaining notes are on the crystal's structure and ground state.", "The crystal's relaxation began in space group C2/m with 13 atoms in the primitive cell, and didn't keep that symmetry.", "Another structure of this formula, one from the Materials Project in space group P6_3mc, lies 12 meV per atom below the crystal."]}, "run_times": {"this_property": ["Our DFT code, r²SCAN+U single point with Bader charges (26 atoms, 168 k-points, spin-polarised): 93 s on 16 vCPUs (AMD EPYC)."]}}